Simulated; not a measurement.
{"formula": "CsInSiO4", "space_group": "Imm2", "property": "band gap", "method": {"name": "HSE06, without phonons or spin–orbit coupling, but for the values that name the coupling", "program": "dft", "known_error": "In our tests on crystals other than halides to which it gave 4 to 6 eV, HSE06 missed 14 measured band gaps by 0.4 eV on average, nearly always too narrow, and 28 edges of absorption by as much, either way."}, "notes": ["Coordinates of k are in the reciprocal axes of the conventional cell."], "values": {"band_gap_eV": 4.46, "gap_type": "indirect", "valence_top_at": "zone-boundary point k = (0, 0, 1)", "conduction_bottom_at": "Γ", "least_direct_gap_eV": 4.51, "least_direct_gap_at": "Γ", "band_gap_with_spin_orbit_eV": 4.46}, "structure": {"cell": {"a": 5.76, "b": 9.497, "c": 9.549}, "sites": [["Cs", "2a", 0, 0, 0], ["Cs", "2b", 0, 0.5, 0.167], ["In", "4d", 0, 0.1876, 0.4382], ["Si", "4d", 0, 0.3361, 0.7542], ["O", "2a", 0, 0, 0.5352], ["O", "2b", 0, 0.5, 0.8141], ["O", "4d", 0, 0.3427, 0.5852], ["O", "8e", 0.2285, 0.2553, 0.8131]], "relaxed_in": "r²SCAN", "starting_structure": "a calculated one, made by putting other elements into a structure from the Materials Project or the Crystallography Open Database and relaxing it with the learned potential PET-OMat"}, "ground_state": {"method": "r²SCAN", "program": "dft", "energy_above_hull_meV_per_atom": 51, "band_gap_eV": 3.33, "magnetic_order": "none"}, "notes_on_the_results": {"notes": ["Spin–orbit coupling doesn't change the gap in r²SCAN on this structure, and so is taken not to change HSE06's."]}, "run_times": {"this_property": ["HSE06 single point with band energies (14 atoms, 24 k-points, bands at 1 k-point): 17 s on 16 vCPUs (Intel Xeon).", "r²SCAN+SOC single point with band energies (14 atoms, 32 k-points, with a search for the band edges over many further k-points): 29 s on 16 vCPUs (Intel Xeon).", "Together these used 12 vCPU-minutes.", "Of these, the runs added for a study of the band edges with spin–orbit coupling (methods run: r²SCAN+SOC) used 7.7 vCPU-minutes.", "A calculation may also rest on runs that weren't added for it."]}}